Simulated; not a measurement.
{"formula": "Ag2GeTeS2", "space_group": "Imm2", "property": "point defect", "of": {"defect": "Al on Ge's site"}, "method": {"name": "HSE06 supercell at one k-point, with the atoms held where r²SCAN+rVV10 left them after a search in PBEsol, and corrected for its size", "program": "VASP 6.6.1, with our DFT code for the band gap and the permittivities, and pydefect 0.10.1 for the correction"}, "notes": ["Only the nearest neighbours are listed, so longer bonds may be left out.", "A shallow level's depth isn't the hybrid's own, since the model takes its mass and permittivity from the study in r²SCAN.", "The remaining notes are on the crystal's structure and ground state.", "r²SCAN+rVV10 puts Cu's and Ag's filled d levels too high, so such a compound's gap is typically 0.6 to 1.1 eV too narrow, and can close."], "caution": "Some of these results are doubtful; see the notes after them.", "values": {"host_band_gap_eV": 0.98, "stable_charges": [0, -1], "transition_levels": [{"charges": "0/-1", "above_valence_band_eV": 0.03, "below_conduction_band_eV": 0.95, "kind": "shallow acceptor"}]}, "structure": {"cell": {"a": 4.113, "b": 11.938, "c": 6.065}, "sites": [["Ag", "4d", 0, 0.3204, 0], ["Ge", "2a", 0, 0, 0.0779], ["Te", "2b", 0, 0.5, 0.3006], ["S", "4d", 0, 0.1577, 0.2643]], "relaxed_in": "r²SCAN+rVV10", "starting_structure": "a calculated one, made by putting other elements into a structure from the Materials Project or the Crystallography Open Database and relaxing it with the learned potential PET-OMat"}, "ground_state": {"method": "r²SCAN+rVV10", "program": "our DFT code", "energy_above_hull_meV_per_atom": 37, "magnetic_order": "none"}, "notes_on_the_results": {"notes": ["Charges from +1 to −1 were calculated, in a supercell of 48 atoms whose images lie 10.2 Å apart. There, at one mean-value k-point, away from Γ, VASP relaxed ten defect structures with PBEsol, and then, with r²SCAN+rVV10, the best at each charge that the defect held. A relaxation stops, often at its first step in the second functional, once it is predicted to gain under 4 meV more in the first or 8 meV in the second, and that gain is counted. One that runs out of steps may have up to 50 meV left. The size correction (after Kumagai and Oba) uses a static permittivity of 9.9 to 12.3 by axis, from our DFT code's perturbation theory with r²SCAN. That functional gives this crystal a direct gap of only 0.42 eV, so the permittivity is a rough one, from a coarse k-mesh that avoids the points of high symmetry.", "VASP then ran HSE06 on two of the defect's structures and on the perfect cell, with the atoms held. Those are the states that were stable in r²SCAN or might become so, and the hybrid hasn't tested any other charge. The valence-band top is the perfect cell's highest level, moved by r²SCAN's step from its k-point to the true top, and the gap of 1.0 eV is HSE06's by our DFT code. These values leave out spin–orbit coupling, which hardly changes the ground state's gap.", "As the Fermi level rises through the gap, the defect's charge goes from 0 to −1. (0/−1) is shallow: no deeper state of its hole was found, and a hydrogen-like model with a calculated band mass of 0.3 free-electron masses binds it by roughly 0.034 eV. No positive state was found to be stable in the gap.", "Counting from the valence-band top, the study from r²SCAN+rVV10's energies, in the same gap, has (0/−1) shallow, about 0.034 eV from the valence-band top by a hydrogen-like model.", "At a charge of −1, it has 2 S at 2.19 Å and 2 Te at 2.68 Å, where Ge had 2 S at 2.20 Å and 2 Te at 2.66 Å."], "on_the_method": {"known_error": "Only two deep acceptors' levels were checked, which were 0.06 and 0.13 eV deeper than measured."}}, "run_times": {"this_property": ["Our DFT code, r²SCAN single point, 2 runs (6 atoms): 9 s (64 k-points) and 15 s (240 k-points) on 4 vCPUs (AMD EPYC).", "Our DFT code, r²SCAN single point with band energies, 2 runs (6 atoms, 144 k-points): 9 s (bands at 4 k-points) and 29 s (bands at 162 k-points) on 4 vCPUs (AMD EPYC).", "Our DFT code, HSE06 single point with band energies (6 atoms, 135 k-points, bands at 1 k-point): 70 s on 16 vCPUs (AMD EPYC).", "Our DFT code, HSE06 single point (6 atoms, 135 k-points): 60 s on 16 vCPUs (AMD EPYC).", "Our DFT code, r²SCAN single point with band energies (6 atoms, 135 k-points, bands at 4 k-points): 11 s on 4 vCPUs (Intel Xeon 6975P-C).", "Our DFT code, r²SCAN DFPT permittivity and Born charges with their ground state (6 atoms, 48 k-points): 1.7 min on 4 vCPUs (AMD EPYC).", "Our DFT code, r²SCAN DFPT Γ-point phonons with their ground state (6 atoms, 48 k-points): 5.9 min on 4 vCPUs (AMD EPYC 9R45).", "pydefect, finite-size charge corrections, 10 runs: 2 to 3 s each on 4 vCPUs, summing to 21 s.", "Its runs, timed or not, include those on the perfect crystal, and the semilocal search for the defect's structures."]}}